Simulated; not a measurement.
{"material": "amorphous Ge₂₉Se₇₁", "family": "infrared chalcogenide glasses", "design": {"base": "Se", "second": "Ge", "second_percent": 29, "third": null, "third_percent": 0, "fourth": null, "fourth_percent": 0}, "nominal_atomic_percent": {"Ge": 29.0, "Se": 71.0}, "method": "One cell of this glass, which learned potentials quenched from the melt and DFT then relaxed. One cell's values scatter about the glass's. The melts were cooled under a load, which was chosen to bring six trial glasses near their measured densities. So fast a quench leaves more disorder than a real glass has, and the composition may really crystallise or unmix. VASP then calculated the cells in r²SCAN+rVV10 at one k-point, without spin. A cell counts as relaxed if no force is over 0.15 eV/Å. A learned potential proposes how the ions follow a strain or a field, and directions in which it slides are pinned. That can leave one cell's modulus a fifth too high. The moduli are Voigt's averages, an upper bound. Neighbours are counted within 0.4 Å of the sum of their covalent radii but not across four-membered rings, and their means are over the atoms. The mean bond length averages each kind of bond's median. The formation energy is from the elements' crystals and molecules, whose runs had their own cutoff and k-meshes, with no correction. The electrons' responses are plain r²SCAN's. The spectrum is of independent electrons on a finer mesh, with the empty bands raised by HSE06's shift. Tauc's line is fitted where α is 100,000 to 400,000 per cm. The index is at 1550 nm, from that spectrum alone. The index leaves out the defects' absorption, below the Tauc gap or under 0.25 eV in r²SCAN. A nearly gapless cell's index can be a fifth from the others'.", "check_against_measurements": {"summary": "Against measurements on chalcogenide films and glasses, this method's mean error, and its root-mean-square error in a change, were: density 3% low and 4% (32 cases, and 1 with no value); Young's modulus 14% low and 20% (32 cases); index 7% high and 11% (18 cases); dielectric constant κ 4% high and 24% (8 cases, and 2 with no value); Tauc gap 22% low and 29% (27 cases). Over amorphous materials of all sorts, they were 1% high and 2% for 50 bond lengths, and 1% high and 13% for 53 coordination numbers. Between like materials the Tauc gap did no better than predicting no change. There were too few cases to judge dielectric constant κ. No formation energy or thermal conductivity was compared.", "properties": {"density": {"bar": "met", "least_change_taken_as_resolved": "10%"}, "Young's modulus": {"bar": "missed, with an error in a change of 20%, against a bar of 13% and 44% for predicting no change", "least_change_taken_as_resolved": "22%"}, "refractive index": {"bar": "missed, with an error in a change of 11%, against a bar of 3.5% and 22% for predicting no change", "least_change_taken_as_resolved": "13%"}, "mean bond length": {"bar": "missed, with an error in a change of 2.7% among films, against a bar of 2% and 22% for predicting no change", "least_change_taken_as_resolved": "4%"}, "mean coordination number": {"bar": "missed, with an error in a change of 13% (15% among films), against a bar of 10% and 69% for predicting no change", "least_change_taken_as_resolved": "17%"}}, "failed": {"Tauc gap, between like materials": "an error in a change of 29%, against a bar of 9% and 24% for predicting no change"}}, "atoms_in_the_cell": {"Ge": 29, "Se": 71}, "density_g_per_cm3": 3.956, "youngs_modulus_gpa": 12.049, "mean_coordination": 2.58, "mean_bond_length_angstrom": 2.374, "formation_energy_ev_per_atom": -0.187, "bulk_modulus_gpa": 10.878, "shear_modulus_gpa": 4.58, "failures": [], "structure_from_the_learned_potential": {"cubic_cell_side_angstrom": 14.741, "positions_angstrom": {"Ge": [[4.549, 9.021, 1.466], [5.594, 11.534, 8.126], [3.985, 5.597, 4.162], [6.519, 8.142, 7.581], [4.364, 5.389, 7.306], [13.277, 8.251, 8.723], [0.972, 13.33, 4.2], [13.309, 3.506, 2.582], [9.323, 1.155, 7.603], [12.382, 0.821, 9.402], [6.938, 10.827, 14.211], [14.331, 6.235, 12.305], [0.394, 14.129, 7.608], [7.533, 1.162, 2.206], [3.446, 11.46, 13.856], [6.585, 14.295, 5.378], [9.156, 7.89, 5.098], [3.735, 11.966, 10.462], [9.462, 2.302, 10.792], [14.308, 10.776, 3.608], [12.296, 9.055, 5.966], [7.038, 2.481, 13.345], [10.351, 10.114, 14.56], [3.166, 0.833, 5.693], [1.396, 3.237, 3.698], [4.007, 3.217, 12.037], [9.936, 2.895, 2.668], [6.765, 9.312, 4.189], [13.535, 8.653, 0.59]], "Se": [[5.934, 1.675, 0.527], [1.542, 4.061, 14.261], [14.531, 12.704, 2.237], [1.358, 11.172, 5.126], [2.517, 6.176, 5.952], [8.158, 4.012, 9.774], [12.196, 11.003, 4.629], [14.71, 1.05, 9.246], [11.238, 8.146, 0.829], [14.659, 3.89, 12.512], [9.286, 1.855, 13.109], [0.158, 1.756, 2.323], [14.481, 11.957, 8.36], [7.153, 4.835, 13.01], [3.869, 6.813, 2.084], [6.548, 13.928, 3.022], [14.66, 8.623, 2.705], [5.461, 10.699, 2.834], [4.843, 5.281, 12.949], [11.362, 7.182, 4.838], [1.677, 12.973, 13.364], [14.395, 8.167, 6.617], [5.108, 6.874, 9.001], [2.697, 2.131, 13.71], [11.674, 3.004, 4.225], [14.706, 5.127, 3.611], [8.895, 14.353, 5.883], [11.658, 1.205, 7.196], [11.412, 9.588, 8.107], [9.774, 0.805, 1.545], [2.939, 14.494, 3.589], [5.71, 13.154, 9.833], [4.188, 3.277, 8.438], [13.78, 10.471, 13.842], [14.126, 14.511, 5.497], [1.122, 7.036, 10.657], [11.664, 13.423, 10.265], [8.006, 11.101, 12.116], [11.8, 2.693, 10.727], [3.531, 3.651, 2.804], [0.021, 9.082, 10.411], [1.709, 2.667, 5.964], [12.275, 3.959, 0.472], [3.381, 10.728, 8.466], [8.726, 10.237, 5.12], [0.299, 7.06, 14.424], [8.475, 3.385, 7.478], [7.305, 10.035, 8.733], [5.896, 5.154, 5.489], [5.112, 8.791, 5.804], [5.432, 1.542, 5.94], [13.784, 12.478, 10.532], [3.781, 10.15, 11.933], [5.508, 12.244, 5.85], [9.504, 9.333, 12.483], [6.037, 8.618, 14.398], [7.831, 2.974, 3.723], [12.532, 6.058, 9.365], [2.539, 10.128, 0.82], [5.432, 12.656, 14.377], [2.761, 14.138, 7.511], [8.844, 0.265, 9.732], [8.478, 6.888, 7.145], [12.004, 11.807, 14.578], [10.201, 4.753, 1.237], [8.646, 11.121, 1.108], [12.083, 6.606, 11.59], [5.703, 1.655, 11.564], [2.557, 13.837, 11.365], [2.592, 3.618, 10.143], [7.744, 7.348, 3.258]]}}, "structure_relaxed_by_dft": {"cubic_cell_side_angstrom": 14.793, "positions_angstrom": {"Ge": [[4.782, 8.941, 1.369], [5.662, 11.61, 8.011], [4.097, 5.593, 4.136], [6.61, 8.219, 7.536], [4.452, 5.482, 7.265], [13.192, 8.473, 9.004], [1.057, 13.377, 4.402], [13.379, 3.35, 2.579], [9.328, 1.128, 7.554], [12.308, 0.973, 9.474], [7.179, 10.772, 14.217], [14.438, 6.499, 12.554], [0.352, 14.32, 7.756], [7.396, 1.166, 2.017], [3.676, 11.336, 13.795], [6.598, 14.378, 5.324], [9.296, 7.909, 5.108], [3.857, 11.908, 10.393], [9.272, 2.451, 10.68], [14.534, 10.75, 3.785], [12.401, 9.061, 6.102], [6.699, 2.625, 13.328], [10.648, 10.117, 14.596], [3.228, 0.888, 5.865], [1.437, 3.233, 3.786], [3.566, 3.193, 12.037], [9.922, 2.805, 2.456], [6.909, 9.324, 4.133], [13.809, 8.568, 0.821]], "Se": [[5.72, 1.494, 0.379], [0.78, 3.455, 14.079], [0.012, 12.657, 2.396], [1.43, 11.236, 5.401], [2.62, 6.261, 5.874], [7.864, 3.947, 9.486], [12.358, 10.958, 4.686], [14.651, 1.247, 9.328], [11.479, 8.107, 0.822], [14.767, 4.202, 11.957], [9.0, 2.206, 13.01], [0.308, 1.715, 2.336], [14.497, 12.18, 8.575], [6.403, 4.977, 13.311], [4.082, 6.746, 2.011], [6.471, 14.015, 2.971], [0.138, 8.577, 2.946], [5.621, 10.678, 2.717], [4.091, 4.863, 13.691], [11.504, 7.158, 4.959], [1.824, 12.75, 13.32], [14.426, 8.177, 6.966], [5.16, 6.995, 8.954], [2.089, 1.717, 13.216], [11.647, 2.67, 4.054], [14.642, 5.002, 3.759], [8.904, 14.387, 5.815], [11.669, 1.141, 7.21], [11.351, 9.716, 8.135], [9.612, 0.771, 1.271], [3.01, 14.559, 3.783], [5.754, 13.217, 9.749], [4.221, 3.424, 8.443], [14.185, 10.456, 14.216], [14.19, 14.57, 5.593], [1.058, 7.6, 10.98], [11.622, 13.661, 10.407], [8.246, 11.128, 12.142], [11.596, 2.907, 10.679], [3.532, 3.67, 2.804], [14.532, 9.51, 10.69], [1.735, 2.704, 6.055], [12.438, 3.751, 0.411], [3.485, 10.716, 8.368], [8.865, 10.263, 5.083], [0.339, 6.76, 0.021], [8.707, 3.44, 7.346], [7.375, 10.13, 8.675], [5.992, 5.14, 5.476], [5.225, 8.843, 5.727], [5.519, 1.528, 6.129], [13.779, 12.795, 10.723], [4.1, 10.089, 11.848], [5.538, 12.304, 5.741], [9.883, 9.467, 12.427], [6.3, 8.55, 14.371], [7.79, 3.014, 3.469], [12.433, 6.338, 9.831], [2.74, 9.947, 0.657], [5.629, 12.576, 14.373], [2.73, 14.316, 7.725], [8.787, 0.319, 9.705], [8.575, 6.948, 7.168], [12.336, 11.77, 0.013], [10.399, 4.693, 1.116], [8.881, 11.058, 1.078], [12.14, 6.924, 12.085], [5.415, 1.83, 11.489], [2.557, 13.691, 11.292], [2.508, 3.971, 10.013], [7.91, 7.347, 3.244]]}}, "run_times": ["melt and quench on a learned NEP in LAMMPS, and an anneal on PET-MAD-S 1.6, 6 runs (100 atoms): 1,033 to 1,195 s each on 4 vCPUs (AMD EPYC).", "r²SCAN+rVV10 relaxation in VASP, 6 runs (100 atoms): 370 to 1,486 s each on 16 vCPUs (AMD EPYC, Intel Xeon).", "r²SCAN response to a field in VASP, 4 runs (100 atoms): 935 to 3,420 s each on 16 vCPUs (AMD EPYC, Intel Xeon).", "r²SCAN+rVV10 force constants in VASP, 4 runs (100 atoms): 425 to 513 s each on 16 vCPUs (AMD EPYC, Intel Xeon).", "r²SCAN+rVV10 elastic constants in VASP, 6 runs (100 atoms): 825 to 1,074 s each on 16 vCPUs (AMD EPYC, Intel Xeon).", "HSE06 levels in VASP, 4 runs (100 atoms): 151 to 190 s each on 16 vCPUs (Intel Xeon).", "r²SCAN optical spectrum in VASP, 4 runs (100 atoms): 423 to 475 s each on 16 vCPUs (Intel Xeon)."]}